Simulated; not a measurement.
{"formula": "Ca2Si", "space_group": "Pnma", "property": "point defect", "of": {"defect": "interstitial H"}, "method": {"name": "r²SCAN supercell at one k-point, searched from several starting structures in PBEsol, corrected for its size, and set against HSE06's band edges", "program": "VASP 6.6.1, with our DFT code for the band edges and the permittivity, and pydefect 0.10.1 for the correction", "known_error": "Hydrogen's levels were 0.07 eV from measured ones on average in eight semiconductors; formation energies were 0.5 eV off for Schottky and Frenkel pairs, nearly all in halides, and a like calculation of neutral oxygen vacancies was 0.8 eV off."}, "notes": ["H₂ is taken as no richer than at 1000 K and 1 bar, and all else is at 0 K.", "Only its likeliest places were calculated, so a lower one may have been missed. Only the nearest neighbours are listed, so longer bonds may be left out."], "caution": "Some of these results are doubtful; see the notes after them.", "structure": {"cell": {"a": 7.619, "b": 4.815, "c": 9.007}, "sites": [["Ca", "4c", 0.0194, 0.25, 0.1776], ["Ca", "4c", 0.1537, 0.25, 0.5751], ["Si", "4c", 0.2534, 0.25, 0.8958]], "relaxed_in": "r²SCAN", "starting_structure": "a calculated one from the Materials Project"}, "values": {"host_band_gap_eV": 0.71, "stable_charges": [1, -1], "transition_levels": [{"charges": "+1/-1", "above_valence_band_eV": 0.29, "below_conduction_band_eV": 0.42}], "formation_energy_with_fermi_level_at_valence_band_top_eV": {"+1": 0.61, "-1": 1.19}, "formation_energy_with_fermi_level_in_mid_gap_eV": 0.84, "growth_for_these_energies": {"favours_the_defect": "most", "chemical_potentials_from_elements_at_0_K_eV": {"H": -0.82}, "in_equilibrium_with": ["solid CaH₂ from the Materials Project", "solid Ca₅Si₃H (structure by analogy)"]}}, "ground_state": {"method": "r²SCAN", "program": "our DFT code", "energy_above_hull_meV_per_atom": 0, "magnetic_order": "none"}, "notes_on_the_results": {"notes": ["Charges from +1 to −1 were calculated, in a supercell of 48 atoms whose images lie 11.8 Å apart. There, at one mean-value k-point, away from Γ, VASP relaxed twelve defect structures with PBEsol, and then, with r²SCAN, the best at each charge that the defect held. A relaxation stops, often at its first step in the second functional, once it is predicted to gain under 4 meV more in the first or 8 meV in the second, and that gain is counted. One that runs out of steps may have up to 50 meV left. The size correction (after Kumagai and Oba) uses a static permittivity of 23 to 27 by axis, from our DFT code's perturbation theory with r²SCAN. That functional gives this crystal a direct gap of only 0.54 eV, so the permittivity is a rough one, from a coarse k-mesh that avoids the points of high symmetry.", "Aligned by the mean electrostatic potential, HSE06's valence-band top lies 0.10 eV below r²SCAN's, and its conduction-band bottom 0.07 eV above r²SCAN's, whose gap is 0.54 eV with the supercell's settings. Unless it is said below, a deep level stays put while those edges move, so its depth changes by that edge's shift.", "The level (+1/−1) takes more than one electron at once (negative U), and there the charge 0 lies 0.28 eV higher by a hydrogen-like estimate.", "At a charge of +1, it has 1 Si at 1.58 Å. At a charge of −1, it has 4 Ca at 2.12 to 2.29 Å.", "From H₂ gas at 1000 K and 1 bar, whatever else that would form, H⁺ costs 0.51 eV with the Fermi level at the valence-band top.", "The remaining notes are on the crystal's structure and ground state.", "At its size, the gap in r²SCAN is typically 20 to 40% too narrow, by our tests, and can be under half the real one."]}, "run_times": {"this_property": ["Our DFT code, r²SCAN single point (12 atoms, 45 k-points): 7 s on 4 vCPUs (AMD EPYC).", "Our DFT code, HSE06 single point with band energies (12 atoms, 54 k-points, bands at 2 k-points): 88 s on 16 vCPUs (AMD EPYC).", "Our DFT code, r²SCAN single point with band energies (12 atoms, 72 k-points, bands at 4 k-points): 14 s on 4 vCPUs (AMD EPYC).", "Our DFT code, r²SCAN DFPT permittivity and Born charges with their ground state (12 atoms, 45 k-points): 2.3 min on 16 vCPUs (AMD EPYC).", "Our DFT code, r²SCAN DFPT Γ-point phonons with their ground state (12 atoms, 45 k-points): 6.8 min on 16 vCPUs (AMD EPYC).", "pydefect, finite-size charge corrections, 12 runs: 2 s each on 4 vCPUs (AMD EPYC), summing to 24 s.", "Its runs, timed or not, include those on the perfect crystal, and any on an element, but not those behind its hull of competing phases."]}}